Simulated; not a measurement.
{"formula": "Li2Tl2PuSe4", "space_group": "C2/m", "property": "magnetic ground state among collinear orders", "method": {"name": "r²SCAN+rVV10", "program": "dft", "known_error": "On compounds of Ce, Yb and the actinides in our tests, it told rightly whether a magnet has a net moment or is an antiferromagnet in 29 of 41, and gave moments to 30 of 43 that have no magnetic order."}, "notes": ["The moments are spins alone, and a site's is that within a sphere whose radius is about 0.4 of its atom's shortest bond.", "A label such as Se1 counts that element's sites, in the structure's order.", "The values with spin–orbit coupling rest on a further run, with no atom moved and the spins started along c. All the others leave it out. A small change in an actinide's spin doesn't show that the coupling matters little.", "A partly filled 5f shell has several states in r²SCAN, and a calculation can end in one that is up to 0.1 eV per atom above the lowest, with another gap and another ranking of the magnetic orders.", "The moments on plutonium are the spins alone, without the orbital moment, which opposes the spin and is usually as large or larger. The real moments on plutonium, and their order, may be quite different, or they may vanish. With five 5f electrons plutonium's real moment is about 1 μB at most, and with six it is zero, so a larger spin here doesn't mean a larger real moment.", "The fillings of the 5f orbitals in these states weren't compared, so some of the difference between them may not be a coupling of the spins.", "r²SCAN puts the filled 5f levels of plutonium too high and the empty ones too low, so the real gap may be much wider than r²SCAN's."], "caution": "Some of these results are doubtful; see the notes after them.", "values": {"magnetic_order": "antiferromagnetic", "kind_of_order_is_decided_in_this_method": true, "net_moment_μB_per_formula_unit": 0.0, "site_moments_μB": {"Pu": [4.24, -4.24], "Se1": [0.05, -0.05]}, "with_spin_orbit": {"sizes_of_spin_moments_μB": {"Pu": 3.99}}, "without_it_on_the_same_k_points": {"sizes_of_spin_moments_μB": {"Pu": 4.24}}, "list_of_orders_from_another_structure_or_filling": [{"order": "the ground state's order (spins opposed in all of the Pu–Pu pairs at 4.22 Å, none at 7.60 Å and half at 7.91 Å)", "energy_meV_per_magnetic_atom": -141}, {"order": "spins opposed in all of the Pu–Pu pairs at 4.22 Å, all at 7.60 Å and half at 7.91 Å", "energy_meV_per_magnetic_atom": -7.1}, {"order": "spins opposed in none of the Pu–Pu pairs at 4.22 Å, all at 7.60 Å and none at 7.91 Å", "energy_meV_per_magnetic_atom": -3.7}, {"order": "spins opposed in none of the Pu–Pu pairs at 4.22 Å, all at 7.60 Å and all at 7.91 Å", "energy_meV_per_magnetic_atom": -0.5}, {"order": "parallel spins", "energy_meV_per_magnetic_atom": 0}]}, "structure": {"cell": {"a": 15.254, "b": 4.227, "c": 7.594, "beta": 111.04}, "sites": [["Li", "4i", 0.3175, 0, 0.0119], ["Tl", "4i", 0.1382, 0, 0.56], ["Pu", "2a", 0, 0, 0], ["Se", "4i", 0.1981, 0, 0.182], ["Se", "4i", 0.4856, 0, 0.2379]], "relaxed_in": "r²SCAN+rVV10", "starting_structure": "a calculated one from the Alexandria database"}, "ground_state": {"method": "r²SCAN+rVV10", "program": "dft", "energy_above_hull_meV_per_atom": 28}, "notes_on_the_results": {"notes": ["By their coarse meshes of k-points, the list's energies can be several meV off.", "The runs in the list of orders had another structure, spin state or filling of the orbitals than the ground state, so their energies don't measure the coupling of its spins.", "Spins are opposed in all of the Pu–Pu pairs at 4.23 Å. The spins form alternating (110) layers, 4.1 Å apart.", "This is the lowest state found from six collinear starts. The list's distances and energies, per Pu, are from rougher runs with fewer k-points, on the structure to which parallel spins first relaxed. With the two compared states relaxed and with the full k-points, this state lies 120 meV per Pu below parallel spins. The list leaves out further states, from −0.5 up. In the list, the states at −3.7, −0.5 and 0 are metals.", "Parallel spins gain 23 meV per Pu by a distortion that changes the crystal's symmetry, to which an opposed order led, and the comparison allows for that. Much of that gain may come from another filling of the f orbitals, and not from the atoms' moves.", "In its magnetic order, a distortion strains the crystal by up to 0.3%, which is averaged out in the structure that is given."]}}